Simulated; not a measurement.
{"material": "amorphous SiO₂/largely crystalline HfO₂ with an oxide layer of 50% La and 50% Lu, at 10.9×10¹⁴ cations/cm²", "family": "thinner and thicker dipole layers between amorphous silica and largely crystalline hafnia", "design": {"dopant": "La", "codopant": "Lu", "share": 50, "cations": 12}, "added_cations_1e14_per_cm2": {"La": 5.44, "Lu": 5.44}, "method": "Learned potentials made this structure. NEP89 quenched the two films, and PET-MAD relaxed them, and then, with every mass set to 25 u, melted the middle of the stack at 5000 K, held it at 3200 K for 4.5 ps, cooled it to 1400 K in 9 ps and then to 100 K, and relaxed it. r²SCAN at 500 eV (PAW, Γ point, dipole correction) then relaxed it for up to 12 steps, towards 0.12 eV/Å. Atoms tagged 0 stayed where the potentials put them, and those tagged 2 moved as one body. The undoped stacks' and crystalline oxides' values were calculated beforehand in the DFT code, with the same PAW files. A threshold shift is the vacuum step of a blank, which is the same stack with a layer of HfO₂, less this stack's. The blank's layer has as many cations as this one. What HSE06 adds to the blank is taken from a blank with eight. No cell was tested for whether bonds still join the silica to the hafnia.", "check_against_measurements": "At this dose the method failed its check. With La, Al and Y, mean shifts from the blank were 0.37 V off, where predicting no shift gives 0.29, though the three came out in the measured order. From the stack with no layer, which wasn't the check's zero, they were 0.20 V off. The measured values were interpolated or scaled from other doses, and the other elements and quantities are unchecked at this one. Measured with La alone, in other stacks: −55 mV for each 10¹⁴/cm² (Suarez-Segovia et al., IEEE Electron Device Letters), and −0.35 V from a cap of unknown dose (Sato et al., VLSI Symposium 2008). No measured shift was compared for Lu.", "limits": "There is no silicon channel, gate metal or fixed charge, and the layer was put at the interface by hand. The potentials have no explicit long-range electrostatics. PET-MAD's energies favour large dipoles more than r²SCAN's do, so it probably exaggerates differences between layers. The slab's free faces can set its gap. The melt's height is fixed by an assumed volume for each oxide, which the added thickness mostly repeats.", "note": "This is one small glass. Its step scatters from glass to glass by 0.6 to 1.2 V, depending on the layer, so only the mean of many is a prediction. A state's shares are as the DFT code divides it among the atoms, and another division would give other shares.", "zero_of_the_shifts": "The blank only adds HfO₂ to HfO₂, which should shift nothing, yet its vacuum step lies 0.41 ± 0.05 V from that of the stack with no layer, for an unknown cause. So the zero of these shifts is unsure by about that much, and those from the blank were mostly more negative than the measured ones.", "threshold_shift_of_all_cells_V": {"mean": -0.626, "standard_error": 0.07, "cells": 127, "mean_from_the_stack_with_no_layer": -0.213}, "r2SCAN": {"vacuum_step_hafnia_less_silica_eV": -1.315, "slab_gap_eV": 3.883, "highest_filled_state_shares": {"O": 0.91, "Si": 0.01, "Hf": 0.0, "La": 0.02, "Lu": 0.06}, "lowest_empty_state_shares": {"O": 0.4, "Si": 0.0, "Hf": 0.6, "La": 0.0, "Lu": 0.0}, "threshold_shift_V": 0.285, "largest_force_left_eV_per_angstrom": 1.159, "dopants": {"La": {"effective_coordination_number": 4.61, "oxygen_bond_angstrom": 2.384, "share_of_its_oxygens_on_Si": 0.58, "share_of_its_oxygens_on_Hf": 0.29}, "Lu": {"effective_coordination_number": 4.87, "oxygen_bond_angstrom": 2.184, "share_of_its_oxygens_on_Si": 0.61, "share_of_its_oxygens_on_Hf": 0.29}}, "Si_O_Si_bridges": 36, "oxygens_on_one_Si": 24, "O_O_bonds": 0}, "structure_from_the_learned_potentials": {"cell_angstrom": [10.5, 10.5, 31.0], "elements": "O Si O Si O O Si Si O Si O Si O O O O Si O O O O Si Si O O O Si O O O O O Si O O O O Si O O O O Si O O Si Si Si O O O Si O O Si O O O O O O Si Si O O O O O Si Si Si Si O Hf O O Hf O O O Hf Hf O O O Hf O Hf O Hf O O Hf O O O O Hf O O O O O Hf Hf O O Hf Hf O O Hf Hf O Hf O O Hf O O O O O O O O Hf O Hf O Hf O O O O O O Hf O O O Hf Hf Hf O O O La La O La Lu La Lu O Lu O O O O O O Lu O O O La Lu La O O Lu O O", "tags": "001110000111110001010111100110010101011101101011111100110110000000000011112222222112121111212222121111112121222222222121111222211122121211112111111111111111111111111111111111", "positions_angstrom": [[10.264, 2.8, 5.538], [2.263, 7.018, 7.083], [7.359, 9.421, 18.152], [5.029, 5.43, 15.432], [3.725, 6.764, 11.104], [3.798, 2.827, 8.328], [10.419, 5.594, 7.578], [8.931, 3.667, 6.047], [3.517, 6.931, 6.08], [5.844, 10.056, 18.177], [4.933, 10.46, 12.262], [3.35, 3.259, 9.867], [4.698, 3.406, 10.71], [6.82, 1.357, 10.196], [2.628, 7.058, 8.663], [5.298, 7.05, 7.904], [6.586, 6.3, 8.496], [4.909, 5.972, 13.884], [7.691, 7.498, 8.561], [8.813, 6.182, 10.572], [1.378, 5.684, 6.9], [1.444, 1.19, 11.464], [10.375, 7.286, 15.126], [8.976, 2.706, 9.986], [0.075, 0.576, 10.667], [4.754, 1.205, 6.386], [3.985, 2.627, 6.723], [7.411, 4.751, 18.322], [9.428, 8.23, 19.973], [5.816, 10.239, 8.357], [1.142, 0.468, 6.169], [0.41, 7.065, 13.516], [9.658, 3.0, 8.608], [9.318, 6.103, 15.512], [2.437, 2.69, 6.175], [2.343, 10.422, 11.864], [10.167, 6.987, 8.355], [8.494, 5.285, 11.899], [9.948, 4.786, 12.444], [9.51, 8.667, 15.279], [7.506, 3.908, 5.261], [9.72, 8.638, 10.172], [7.035, 10.471, 9.427], [3.308, 9.922, 7.479], [0.703, 1.928, 12.702], [5.055, 7.336, 6.316], [10.143, 10.044, 9.468], [9.067, 7.336, 9.482], [6.295, 5.653, 9.932], [3.354, 8.825, 13.736], [8.642, 10.471, 8.867], [0.763, 5.754, 12.52], [1.452, 8.335, 6.575], [1.031, 9.946, 8.575], [2.571, 6.26, 10.123], [2.272, 2.202, 10.493], [5.306, 8.948, 6.093], [2.627, 4.692, 9.708], [6.806, 9.337, 10.582], [5.923, 6.235, 5.451], [10.247, 4.506, 8.761], [1.723, 9.815, 7.153], [6.281, 4.722, 6.022], [6.855, 5.044, 7.511], [4.933, 3.802, 6.094], [8.547, 2.899, 7.43], [9.44, 5.187, 6.357], [0.447, 2.175, 8.023], [0.943, 2.064, 6.454], [4.836, 10.209, 7.051], [6.374, 9.738, 12.134], [3.498, 10.263, 13.04], [0.605, 2.679, 21.798], [0.571, 9.536, 20.165], [0.625, 6.498, 25.676], [0.62, 8.939, 25.737], [9.374, 2.552, 25.314], [2.37, 6.547, 23.717], [4.12, 6.496, 25.674], [2.371, 1.299, 23.733], [2.37, 7.793, 25.306], [4.112, 4.199, 20.37], [9.388, 2.956, 19.936], [9.371, 9.272, 23.924], [5.669, 2.832, 19.756], [5.873, 2.551, 25.315], [7.506, 0.143, 21.996], [5.812, 1.514, 21.491], [5.956, 6.573, 16.217], [2.327, 6.856, 21.629], [5.868, 6.551, 23.716], [5.916, 5.334, 20.348], [0.624, 5.134, 24.199], [2.371, 4.017, 23.918], [7.622, 8.94, 25.739], [0.622, 3.696, 25.733], [9.419, 5.47, 20.132], [9.371, 7.795, 25.307], [9.218, 0.238, 20.083], [6.164, 7.878, 19.961], [7.708, 7.958, 21.923], [6.173, 8.274, 12.812], [4.143, 2.678, 21.833], [9.448, 6.853, 21.622], [4.122, 10.386, 24.215], [4.581, 9.018, 18.277], [9.374, 6.547, 23.72], [0.574, 4.169, 20.365], [7.623, 10.387, 24.217], [5.873, 4.022, 23.92], [7.623, 1.254, 25.692], [2.372, 2.549, 25.315], [0.622, 10.386, 24.216], [9.375, 4.017, 23.916], [7.625, 5.134, 24.196], [0.625, 1.252, 25.692], [4.12, 8.938, 25.735], [9.32, 1.578, 21.567], [4.123, 1.252, 25.69], [4.168, 0.126, 21.982], [4.084, 5.416, 22.064], [7.698, 5.413, 22.058], [0.622, 0.171, 21.93], [5.873, 9.276, 23.928], [7.625, 3.696, 25.73], [5.872, 1.303, 23.733], [5.871, 7.794, 25.306], [2.303, 5.472, 20.161], [7.712, 9.297, 20.364], [0.588, 10.455, 18.298], [4.121, 5.133, 24.198], [2.371, 9.272, 23.924], [4.296, 5.085, 18.433], [9.372, 1.298, 23.734], [0.624, 5.431, 22.071], [7.62, 6.499, 25.67], [3.325, 2.472, 16.938], [2.387, 1.568, 21.623], [2.377, 2.925, 19.988], [5.814, 0.064, 19.856], [4.121, 3.695, 25.731], [7.716, 4.21, 20.308], [3.946, 9.341, 20.223], [5.945, 6.807, 21.693], [2.488, 0.278, 20.032], [5.621, 3.98, 15.68], [7.528, 2.661, 21.679], [9.249, 0.278, 17.0], [7.416, 7.633, 14.672], [8.039, 2.166, 17.068], [2.256, 6.111, 17.854], [5.58, 6.424, 11.902], [2.238, 2.736, 14.784], [6.607, 3.413, 9.922], [7.689, 6.206, 12.925], [2.78, 6.911, 14.223], [3.281, 1.016, 14.045], [1.293, 7.223, 15.909], [4.121, 7.921, 21.657], [7.572, 3.951, 11.742], [0.66, 7.992, 21.794], [2.26, 8.173, 19.813], [6.015, 6.353, 18.375], [0.406, 2.136, 16.329], [1.186, 6.345, 11.056], [3.457, 5.638, 15.875], [8.847, 1.812, 12.084], [5.527, 2.742, 17.396], [9.234, 4.006, 16.96], [0.809, 4.232, 18.246], [5.652, 0.688, 17.117], [1.716, 1.917, 18.071], [1.953, 5.042, 13.337], [7.585, 0.051, 12.845]]}, "structure_after_r2SCAN": {"cell_angstrom": [10.5, 10.5, 31.0], "elements": "O Si O Si O O Si Si O Si O Si O O O O Si O O O O Si Si O O O Si O O O O O Si O O O O Si O O O O Si O O Si Si Si O O O Si O O Si O O O O O O Si Si O O O O O Si Si Si Si O Hf O O Hf O O O Hf Hf O O O Hf O Hf O Hf O O Hf O O O O Hf O O O O O Hf Hf O O Hf Hf O O Hf Hf O Hf O O Hf O O O O O O O O Hf O Hf O Hf O O O O O O Hf O O O Hf Hf Hf O O O La La O La Lu La Lu O Lu O O O O O O Lu O O O La Lu La O O Lu O O", "tags": "001110000111110001010111100110010101011101101011111100110110000000000011112222222112121111212222121111112121222222222121111222211122121211112111111111111111111111111111111111", "positions_angstrom": [[10.264, 2.8, 5.538], [2.263, 7.018, 7.083], [8.008, 9.158, 17.306], [5.589, 5.604, 14.704], [3.723, 6.889, 11.098], [3.798, 2.827, 8.328], [10.419, 5.594, 7.578], [8.931, 3.667, 6.047], [3.517, 6.931, 6.08], [6.682, 10.148, 17.375], [5.033, 10.807, 12.215], [3.386, 3.239, 9.86], [4.675, 3.217, 10.791], [6.805, 1.404, 10.149], [2.628, 7.058, 8.663], [5.298, 7.05, 7.904], [6.586, 6.3, 8.496], [5.203, 6.098, 13.212], [7.691, 7.498, 8.561], [8.845, 6.152, 10.489], [1.378, 5.684, 6.9], [1.473, 1.26, 11.38], [10.853, 7.642, 14.752], [8.989, 2.756, 10.02], [0.102, 0.587, 10.681], [4.754, 1.205, 6.386], [3.985, 2.627, 6.723], [8.156, 4.636, 17.418], [10.238, 8.179, 19.148], [5.816, 10.239, 8.357], [1.142, 0.468, 6.169], [0.674, 7.26, 13.161], [9.658, 3.0, 8.608], [9.632, 6.658, 15.238], [2.437, 2.69, 6.175], [2.47, 10.595, 11.803], [10.167, 6.987, 8.355], [8.507, 5.485, 11.941], [9.942, 4.958, 12.55], [10.223, 9.149, 14.817], [7.506, 3.908, 5.261], [9.711, 8.658, 10.177], [7.044, 10.526, 9.4], [3.308, 9.922, 7.479], [0.824, 2.04, 12.637], [5.055, 7.336, 6.316], [10.148, 10.076, 9.483], [9.087, 7.357, 9.462], [6.256, 5.714, 9.949], [3.567, 8.905, 13.447], [8.643, 10.477, 8.863], [0.845, 5.797, 12.397], [1.452, 8.335, 6.575], [1.031, 9.946, 8.575], [2.637, 6.28, 10.095], [2.189, 2.296, 10.373], [5.306, 8.948, 6.093], [2.874, 4.749, 9.694], [6.77, 9.416, 10.609], [5.923, 6.235, 5.451], [10.247, 4.506, 8.761], [1.723, 9.815, 7.153], [6.281, 4.722, 6.022], [6.855, 5.044, 7.511], [4.933, 3.802, 6.094], [8.547, 2.899, 7.43], [9.44, 5.187, 6.357], [0.447, 2.175, 8.023], [0.943, 2.064, 6.454], [4.836, 10.209, 7.051], [6.459, 10.097, 12.121], [3.615, 10.419, 12.961], [1.414, 2.654, 20.908], [1.385, 9.451, 19.363], [1.447, 6.45, 24.83], [1.441, 8.892, 24.892], [10.196, 2.504, 24.469], [3.192, 6.5, 22.871], [4.942, 6.449, 24.828], [3.193, 1.252, 22.887], [3.192, 7.746, 24.46], [4.938, 4.191, 19.451], [10.182, 2.905, 19.041], [10.193, 9.224, 23.078], [6.598, 2.851, 18.964], [6.695, 2.504, 24.469], [8.376, 0.078, 21.152], [6.667, 1.507, 20.682], [6.485, 6.709, 15.529], [3.133, 6.803, 20.82], [6.69, 6.504, 22.87], [6.794, 5.352, 19.51], [1.446, 5.087, 23.353], [3.193, 3.97, 23.072], [8.444, 8.892, 24.893], [1.444, 3.649, 24.888], [10.143, 5.422, 19.281], [10.193, 7.748, 24.462], [10.018, 0.202, 19.146], [6.641, 8.017, 19.222], [8.475, 7.876, 20.999], [6.294, 8.703, 12.927], [4.95, 2.638, 20.929], [10.227, 6.776, 20.772], [4.943, 10.339, 23.369], [5.21, 9.433, 17.429], [10.196, 6.5, 22.874], [1.384, 4.166, 19.419], [8.445, 10.34, 23.372], [6.695, 3.975, 23.074], [8.445, 1.207, 24.846], [3.194, 2.502, 24.47], [1.443, 10.339, 23.37], [10.197, 3.97, 23.07], [8.447, 5.086, 23.351], [1.447, 1.205, 24.846], [4.942, 8.89, 24.89], [10.162, 1.524, 20.688], [4.945, 1.204, 24.845], [5.076, 0.081, 21.172], [4.938, 5.347, 21.205], [8.51, 5.339, 21.253], [1.394, 0.14, 21.09], [6.695, 9.228, 23.082], [8.447, 3.649, 24.884], [6.694, 1.256, 22.887], [6.693, 7.746, 24.46], [3.153, 5.404, 19.379], [8.51, 9.243, 19.504], [1.554, 10.188, 17.492], [4.943, 5.086, 23.353], [3.192, 9.225, 23.078], [5.155, 5.232, 17.653], [10.194, 1.251, 22.888], [1.408, 5.363, 21.192], [8.442, 6.452, 24.824], [4.468, 2.551, 16.362], [3.175, 1.595, 20.783], [3.163, 2.864, 19.034], [6.752, 0.122, 19.035], [4.943, 3.647, 24.886], [8.504, 4.136, 19.503], [4.863, 9.298, 19.523], [6.701, 6.767, 20.885], [3.345, 0.222, 19.301], [6.195, 4.142, 14.805], [8.394, 2.618, 20.892], [10.238, 0.621, 16.348], [7.894, 8.37, 14.443], [8.986, 2.529, 15.648], [3.082, 6.438, 17.211], [5.816, 7.121, 11.58], [3.108, 3.087, 14.454], [6.616, 3.484, 10.136], [7.831, 6.678, 12.756], [3.141, 6.938, 13.605], [3.411, 0.974, 14.158], [1.782, 7.326, 15.426], [4.891, 7.886, 21.013], [7.62, 4.139, 11.882], [1.457, 7.921, 20.96], [3.164, 8.144, 19.095], [6.908, 6.388, 17.585], [1.463, 2.216, 16.102], [1.196, 6.245, 10.88], [4.02, 5.661, 15.241], [9.069, 2.128, 12.289], [6.635, 2.93, 16.502], [10.137, 4.38, 16.122], [1.51, 4.751, 17.459], [6.874, 0.818, 16.371], [3.014, 1.405, 17.332], [2.02, 5.05, 13.18], [7.762, 0.282, 12.778]]}, "run_times": ["melt and quench of 2 cells with the learned potential PET-MAD, 64 runs (174 atoms): 2,757 to 5,370 s each on 4 vCPUs (AMD EPYC, Intel Xeon).", "r²SCAN relaxation, 128 runs (174 atoms): 119 to 1,285 s each on 16 vCPUs (AMD EPYC, Intel Xeon).", "HSE06 single point, 3 runs (174 atoms): 583 to 1,109 s each on 16 vCPUs (AMD EPYC, Intel Xeon)."]}